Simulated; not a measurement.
{"formula": "LaH3", "space_group": "Fm-3m", "property": "relaxed structure and formation energy", "method": {"name": "r²SCAN", "program": "dft", "known_error": "On compounds other than oxides and halides in our tests, it missed measured formation enthalpies by 0.06 eV per atom and volumes by 1.6% on average. Its competing phases and elements may have used any of our builds. Put on one zero, their energies agreed within 0.13 meV per atom in nine of ten, but about one magnetic run in fifty ended in another state."}, "notes": ["The hull is built from a list of measured and predicted phases of these elements, in the same method. Most of those were relaxed by a learned potential and then loosely by DFT, which in a few left the potential's cell as it was.", "The formation energy leaves out zero-point energy, which matters with so much hydrogen.", "A label such as H1 counts that element's sites, in the structure's order.", "The formation energy is relative to double hcp La and H₂ molecules."], "caution": "Some of these results are doubtful; see the notes after them.", "structure": {"cell": {"a": 5.572}, "sites": [["La", "4a", 0, 0, 0], ["H", "4b", 0.5, 0.5, 0.5], ["H", "8c", 0.25, 0.25, 0.25]], "relaxed_in": "r²SCAN", "before_relaxation": {"source": "a calculated one from the Materials Project", "space_group": "Fm-3m", "cell": {"a": 5.573}, "sites": [["La", "4a", 0, 0, 0], ["H", "4b", 0.5, 0.5, 0.5], ["H", "8c", 0.25, 0.25, 0.25]]}}, "values": {"formation_energy_eV_per_atom": -0.678, "energy_above_hull_meV_per_atom": 0, "cohesive_energy_eV_per_atom": 3.41, "band_gap_eV": 0.15, "gap_is_direct": false, "least_direct_gap_eV": 0.28, "density_g_per_cm3": 5.45, "volume_Å3_per_atom": 10.81, "magnetic_order": "none", "dimensions_of_bonding": 3, "is_polar": false, "nearest_neighbours_Å": {"H–H": 2.41, "La–H": 2.41}, "neighbours": {"La": "14 H (8 at 2.41 and 6 at 2.79 Å) and 12 La at 3.94 Å", "H1": "8 H at 2.41 Å and 6 La at 2.79 Å", "H2": "4 La at 2.41 Å"}, "lowest_mixture_of_other_formulas": [{"formula": "La4H11", "space_group": "I4/mmm", "share_of_atoms": 0.938, "formation_energy_eV_per_atom": -0.693, "structure_is_by_analogy": true}, {"formula": "H2", "share_of_atoms": 0.062}], "energy_above_that_mixture_meV_per_atom": -29}, "measured": ["The measured optical gap is 1.87 eV, at an unstated temperature, by reflectance and transmittance measurements, on a film, taken here to be of the form with space group Fm-3m (Gogh et al., Physical Review B, 2001).", "Measured: density 5.36 g/cm³ (face-centred cubic).", "Measured: density 5350 kg/m³, or 5.35 g/cm³.", "Measured: density 5.36 g/cm³ (cubic, 298 K).", "Measured: optical gap 1.87 eV."], "notes_on_the_results": {"notes": ["A learned potential took the relaxation's first steps, and DFT finished it. Its relaxation looked for no distortion of lower symmetry, except any that an order of spins or orbitals brings. A separate calculation of its harmonic phonons, in the same method, gave an imaginary mode. That may mean that the crystal would distort at 0 K. These values are for the structure as given.", "With a gap as narrow as this crystal's, r²SCAN can put the wrong valley lowest, as it does in Ge.", "Through its 14 H, La shares faces with 12 La, and corners with 6 La.", "Another structure of this formula, one built by analogy with a form of YH₃, in space group P6_3cm, lies 5 meV per atom below the crystal, which counts as a tie, and its volume is about 13% larger.", "The relaxed crystal is itself among the listed phases, one from the Materials Project, and the Materials Project or the COD lists a sample in its space group.", "No moments survive from a start with parallel spins.", "The band gap is indirect, from Γ to L. The least direct gap lies at Γ.", "In r²SCAN, a gap as narrow as this crystal's is often half the real one, or less."]}, "run_times": {"relaxation_and_ground_state": ["r²SCAN single point, 4 runs (4 atoms): from 3 s (7×7×7 k-mesh, spin-polarised, light settings) to 4 s (1,024 k-points) on 4 vCPUs (AMD EPYC), summing to 14 s.", "r²SCAN relaxation (4 atoms, 432 k-points, 5 steps): 6 s on 4 vCPUs (AMD EPYC).", "r²SCAN single point with band energies, 2 runs (4 atoms, 8×8×8 k-mesh): 4 s (bands at 5 k-points) and 5 s (bands at 108 k-points) on 4 vCPUs (AMD EPYC).", "Together these used 1.9 vCPU-minutes."]}}